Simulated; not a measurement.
{"formula": "ZrVTe4", "space_group": "C2/m", "property": "Bader charges", "method": {"name": "r²SCAN+rVV10, with Bader's analysis of the density", "program": "our DFT code", "known_error": "In our tests on over 100 crystals, our DFT code's and VASP's mean charges of an element differed by 0.01 e in the median, and by about 0.3 e at most, in perchlorates, where our DFT code's match a calculation with all the electrons."}, "notes": ["Sites are numbered by element in the order of the structure's list, and are given only where an element's atoms differ by 0.05 e or more.", "A Bader charge is not an oxidation state: in a salt it's usually smaller, and in an alloy it also counts how the atoms share the space.", "Our own script averages the atoms' charges, and gives any maximum of the density on a bond between two like atoms of a non-metal or metalloid to those atoms.", "Electrons between the atoms, as in an electride, count as an atom's unless the density has a maximum there.", "The values leave out spin–orbit coupling.", "The remaining notes are on the crystal's structure and ground state.", "r²SCAN+rVV10 can give a metal moments that are too large, or that the real one lacks, and can choose the wrong order."], "caution": "The crystal's structure or ground state is in some doubt; see the notes after the results.", "structure": {"cell": {"a": 14.962, "b": 3.826, "c": 6.663, "beta": 116.46}, "sites": [["Zr", "2a", 0, 0, 0], ["V", "2d", 0, 0.5, 0.5], ["Te", "4i", 0.1275, 0, 0.7806], ["Te", "4i", 0.3672, 0, 0.691]], "relaxed_in": "r²SCAN+rVV10", "starting_structure": "a calculated one from the Alexandria database"}, "values": {"mean_charges_e": {"Zr": 1.7, "V": 1.17, "Te": -0.72}, "charges_of_unlike_sites_e": {"Te1": -0.69, "Te2": -0.75}, "mean_basin_volumes_Å3": {"Zr": 14.7, "V": 12.0, "Te": 36.0}}, "ground_state": {"method": "r²SCAN+rVV10", "program": "our DFT code", "energy_above_hull_meV_per_atom": 80, "magnetic_order": "antiferromagnetic", "kind_of_order_is_decided_in_this_method": false}, "notes_on_the_results": {"notes": ["The remaining notes are on the crystal's structure and ground state.", "The magnetic order is undecided, since the lowest states are too close to rank with confidence."]}, "run_times": {"this_property": ["Our DFT code, r²SCAN+rVV10 single point with Bader charges (24 atoms, 160 k-points, spin-polarised): 10 min on 16 vCPUs (Intel Xeon)."]}}